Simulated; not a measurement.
{"material": "amorphous SiO₂/largely crystalline HfO₂ with an oxide layer of 75% Ce and 25% Al", "family": "dipole layers between amorphous silica and largely crystalline hafnia", "design": {"dopant": "Al", "codopant": "Ce", "share": 75}, "added_cations_1e14_per_cm2": {"Al": 1.81, "Ce": 5.44}, "method": "Learned potentials made this structure. NEP89 quenched the two films, and PET-MAD relaxed them, and then, with every mass set to 25 u, melted the middle of the stack at 5000 K, held it at 3200 K for 4.5 ps, cooled it to 1400 K in 9 ps and then to 100 K, and relaxed it. r²SCAN at 500 eV (PAW, Γ point, dipole correction) then relaxed it for up to 12 steps, towards 0.12 eV/Å. Atoms tagged 0 stayed where the potentials put them, and those tagged 2 moved as one body. The undoped stacks' and crystalline oxides' values were calculated beforehand in the DFT code, with the same PAW files. A threshold shift is the vacuum step of a blank, which is the same stack with a layer of HfO₂, less this stack's.", "check_against_measurements": "This method missed its check: for six elements, differences between mean shifts were 0.32 V off, where 0.25 was allowed and predicting no change gives 0.44. That supports a large change's direction, and not its size. The other quantities are unchecked. Measured with Al alone, in other stacks: +40 mV for each 10¹⁴/cm² (Suarez-Segovia et al., IEEE Electron Device Letters), and +0.12 V for 0.56 nm of its oxide (Zheng et al., IEEE Transactions on Electron Devices, 2022). No measured shift was compared for Ce.", "limits": "There is no silicon channel, gate metal or fixed charge, and the layer was put at the interface by hand. The potentials have no explicit long-range electrostatics. PET-MAD's energies favour large dipoles more than r²SCAN's do, so it probably exaggerates differences between layers. The slab's free faces can set its gap. The melt's height is fixed by an assumed volume for each oxide, which the added thickness mostly repeats.", "note": "This is one small glass. Its step scatters from glass to glass by 0.6 to 1.2 V, depending on the layer, so only the mean of many is a prediction. A state's shares are as the DFT code divides it among the atoms, and another division would give other shares.", "zero_of_the_shifts": "The blank only adds HfO₂ to HfO₂, which should shift nothing, yet its vacuum step lies 0.26 ± 0.05 V from that of the stack with no layer, for an unknown cause. So the zero of these shifts is unsure by about that much, and those from the blank were mostly more negative than the measured ones.", "threshold_shift_of_all_cells_V": {"mean": -0.369, "standard_error": 0.062, "cells": 121, "mean_from_the_stack_with_no_layer": -0.102}, "r2SCAN": {"vacuum_step_hafnia_less_silica_eV": -1.971, "slab_gap_eV": 1.158, "highest_filled_state_shares": {"Si": 0.0, "O": 0.94, "Hf": 0.05, "Al": 0.0, "Ce": 0.0}, "lowest_empty_state_shares": {"Si": 0.0, "O": 0.04, "Hf": 0.0, "Al": 0.0, "Ce": 0.96}, "threshold_shift_V": 0.277, "largest_force_left_eV_per_angstrom": 0.097, "dopants": {"Al": {"effective_coordination_number": 3.97, "oxygen_bond_angstrom": 1.764, "share_of_its_oxygens_on_Si": 0.75, "share_of_its_oxygens_on_Hf": 0.25}, "Ce": {"effective_coordination_number": 4.47, "oxygen_bond_angstrom": 2.207, "share_of_its_oxygens_on_Si": 0.54, "share_of_its_oxygens_on_Hf": 0.46}}, "Si_O_Si_bridges": 36, "oxygens_on_one_Si": 25, "O_O_bonds": 0}, "structure_from_the_learned_potentials": {"cell_angstrom": [10.5, 10.5, 29.0], "elements": "Si O O O O O Si O O O O O Si Si O Si O O O Si O O O Si O Si Si Si O O Si Si O Si Si Si O O O Si Si O Si O O Si O O O O O Si O Si O O O O Si O Si O Si O O O O O O O O O O O O O O O Hf Hf O O O O O Hf Hf Hf Hf O O O O O O O Hf O Hf Hf O Hf O Hf Hf O O O O O Hf O O O O O O Hf O O O Hf O O Hf Hf O Hf O O Hf O Hf Hf O Hf O O O O O O Hf Hf O O O Al Ce O O O Ce O O O O Al Ce O Ce Ce Ce O O O O", "tags": "11011111001111111000010010000111011000100000100000101010101000101110011111122212122121211121221121222221222111211212211212111112221221221112221111111111111111111111111", "positions_angstrom": [[3.32, 0.786, 11.272], [3.824, 4.236, 14.619], [5.498, 1.942, 7.712], [6.639, 0.23, 16.935], [10.481, 1.88, 10.022], [3.502, 9.687, 11.322], [2.152, 6.34, 9.321], [7.668, 2.734, 16.138], [8.62, 5.064, 6.612], [3.021, 6.167, 7.918], [4.284, 1.55, 12.324], [9.611, 1.679, 12.439], [6.63, 8.783, 10.974], [0.461, 1.937, 11.561], [3.078, 6.326, 16.05], [9.416, 7.623, 12.094], [6.866, 5.657, 11.012], [2.45, 4.68, 5.709], [6.457, 4.384, 7.941], [3.416, 8.642, 6.173], [3.221, 0.674, 7.352], [8.442, 5.631, 9.075], [1.993, 8.897, 6.969], [6.089, 3.212, 6.89], [9.507, 6.155, 11.394], [8.752, 9.887, 7.234], [2.376, 6.126, 6.404], [6.188, 8.374, 7.724], [5.011, 3.895, 5.886], [3.644, 1.545, 9.816], [5.958, 6.158, 12.246], [5.458, 0.28, 15.742], [9.232, 0.253, 5.935], [8.38, 5.265, 10.654], [2.222, 1.492, 18.999], [0.744, 7.982, 7.496], [3.233, 3.182, 7.705], [9.786, 8.64, 7.407], [1.023, 7.478, 9.01], [7.53, 5.58, 7.728], [8.826, 3.444, 6.513], [0.48, 1.343, 7.552], [0.002, 1.269, 5.993], [3.533, 9.895, 5.143], [5.722, 7.739, 11.894], [3.462, 3.5, 6.105], [7.404, 2.807, 6.042], [4.726, 8.61, 7.106], [8.807, 0.345, 8.554], [3.287, 2.171, 5.199], [0.902, 1.942, 19.99], [3.953, 1.818, 8.254], [6.053, 1.813, 19.362], [2.821, 0.724, 5.746], [2.897, 6.788, 10.708], [9.991, 2.781, 5.586], [6.973, 2.382, 12.869], [9.069, 2.975, 8.055], [3.4, 5.829, 14.513], [6.768, 6.92, 7.306], [9.789, 1.638, 8.612], [0.836, 6.633, 6.566], [8.514, 2.893, 12.61], [7.237, 9.408, 7.06], [6.363, 10.298, 11.406], [1.104, 3.333, 12.076], [2.208, 5.961, 13.401], [3.229, 7.18, 5.492], [1.272, 0.677, 5.232], [8.193, 8.414, 11.359], [0.626, 2.316, 15.28], [6.286, 8.545, 9.362], [0.855, 5.24, 19.509], [8.951, 5.344, 20.169], [8.807, 1.903, 20.11], [9.995, 5.403, 23.808], [1.938, 5.408, 23.847], [7.506, 3.66, 22.039], [4.968, 7.521, 16.198], [0.79, 0.153, 23.428], [9.571, 8.672, 16.213], [10.032, 3.652, 21.851], [1.939, 8.902, 23.847], [3.588, 8.913, 20.229], [4.74, 5.414, 23.789], [10.082, 0.071, 19.758], [3.37, 8.907, 22.313], [10.127, 3.605, 19.746], [2.285, 8.961, 18.641], [6.133, 9.196, 19.707], [4.741, 1.914, 23.791], [4.666, 1.744, 15.817], [10.032, 7.154, 21.851], [4.781, 7.159, 21.83], [1.158, 0.204, 18.4], [1.669, 8.408, 14.508], [8.623, 5.41, 22.335], [1.723, 0.911, 11.695], [8.622, 1.91, 22.335], [0.79, 7.155, 23.43], [7.508, 7.162, 22.04], [6.031, 0.162, 23.423], [4.74, 8.912, 23.787], [9.729, 3.708, 15.827], [0.792, 3.654, 23.43], [2.252, 0.154, 22.029], [4.78, 3.658, 21.834], [6.2, 5.731, 19.667], [6.058, 5.452, 16.29], [3.684, 5.405, 20.139], [6.032, 3.661, 23.422], [2.134, 2.686, 17.88], [4.683, 5.158, 12.196], [7.18, 5.412, 23.852], [3.45, 1.913, 20.162], [2.254, 3.658, 22.032], [9.995, 8.91, 23.807], [7.926, 8.917, 17.265], [3.455, 0.288, 18.393], [1.942, 1.904, 23.847], [9.185, 7.341, 13.709], [6.032, 7.162, 23.419], [4.265, 4.112, 17.95], [8.775, 7.198, 18.224], [5.148, 7.462, 19.694], [7.375, 5.713, 17.89], [0.905, 8.809, 20.045], [3.372, 1.907, 22.315], [7.183, 1.914, 23.857], [7.504, 0.164, 22.041], [5.252, 3.888, 19.624], [7.18, 8.913, 23.853], [3.37, 5.409, 22.315], [4.938, 0.239, 19.77], [2.252, 7.157, 22.028], [8.622, 8.913, 22.334], [8.962, 8.872, 20.251], [8.847, 3.743, 13.957], [3.816, 7.506, 18.122], [4.779, 0.16, 21.834], [10.0, 1.904, 23.804], [10.03, 0.15, 21.848], [10.141, 7.134, 19.701], [7.703, 1.895, 18.069], [6.312, 7.52, 17.862], [8.7, 5.654, 15.95], [7.02, 3.818, 18.481], [7.858, 6.724, 14.704], [2.74, 4.545, 11.601], [1.714, 4.846, 9.759], [4.546, 9.449, 16.063], [6.99, 8.009, 15.57], [2.396, 8.243, 12.457], [4.503, 6.992, 14.226], [8.6, 3.746, 11.21], [6.81, 5.794, 13.618], [1.109, 7.396, 17.937], [5.936, 0.91, 12.666], [6.221, 3.713, 14.944], [9.5, 3.182, 17.849], [2.54, 5.34, 18.162], [2.539, 2.653, 15.764], [0.431, 7.214, 15.632], [0.899, 4.811, 16.212], [6.044, 0.216, 14.258], [0.359, 8.335, 11.93], [8.806, 0.112, 18.17]]}, "structure_after_r2SCAN": {"cell_angstrom": [10.5, 10.5, 29.0], "elements": "Si O O O O O Si O O O O O Si Si O Si O O O Si O O O Si O Si Si Si O O Si Si O Si Si Si O O O Si Si O Si O O Si O O O O O Si O Si O O O O Si O Si O Si O O O O O O O O O O O O O O O Hf Hf O O O O O Hf Hf Hf Hf O O O O O O O Hf O Hf Hf O Hf O Hf Hf O O O O O Hf O O O O O O Hf O O O Hf O O Hf Hf O Hf O O Hf O Hf Hf O Hf O O O O O O Hf Hf O O O Al Ce O O O Ce O O O O Al Ce O Ce Ce Ce O O O O", "tags": "11011111001111111000010010000111011000100000100000101010101000101110011111122212122121211121221121222221222111211212211212111112221221221112221111111111111111111111111", "positions_angstrom": [[3.232, 0.817, 11.219], [3.477, 4.414, 14.455], [5.498, 1.942, 7.712], [6.178, 0.495, 16.847], [10.485, 1.902, 10.022], [3.474, 9.732, 11.161], [2.131, 6.352, 9.286], [7.238, 2.983, 15.858], [8.62, 5.064, 6.612], [3.021, 6.167, 7.918], [4.154, 1.577, 12.308], [9.485, 1.734, 12.388], [6.54, 8.864, 10.902], [0.391, 1.91, 11.576], [2.75, 6.588, 15.809], [9.31, 7.713, 11.979], [6.796, 5.687, 10.888], [2.45, 4.68, 5.709], [6.457, 4.384, 7.941], [3.416, 8.642, 6.173], [3.221, 0.674, 7.352], [8.474, 5.702, 9.036], [1.993, 8.897, 6.969], [6.089, 3.212, 6.89], [9.402, 6.199, 11.401], [8.752, 9.887, 7.234], [2.376, 6.126, 6.404], [6.188, 8.374, 7.724], [5.011, 3.895, 5.886], [3.577, 1.612, 9.81], [5.842, 6.218, 12.066], [5.169, 0.51, 15.529], [9.232, 0.253, 5.935], [8.333, 5.31, 10.585], [1.833, 1.833, 18.614], [0.744, 7.982, 7.496], [3.233, 3.182, 7.705], [9.786, 8.64, 7.407], [1.016, 7.5, 9.018], [7.53, 5.58, 7.728], [8.826, 3.444, 6.513], [0.48, 1.343, 7.552], [0.002, 1.269, 5.993], [3.533, 9.895, 5.143], [5.619, 7.797, 11.77], [3.462, 3.5, 6.105], [7.404, 2.807, 6.042], [4.726, 8.61, 7.106], [8.807, 0.345, 8.554], [3.287, 2.171, 5.199], [0.514, 2.304, 19.606], [3.953, 1.818, 8.254], [5.67, 2.156, 19.135], [2.821, 0.724, 5.746], [2.909, 6.775, 10.653], [9.991, 2.781, 5.586], [6.837, 2.505, 12.643], [9.069, 2.975, 8.055], [3.078, 6.002, 14.33], [6.768, 6.92, 7.306], [9.789, 1.638, 8.612], [0.836, 6.633, 6.566], [8.39, 2.965, 12.46], [7.237, 9.408, 7.06], [6.278, 10.374, 11.336], [1.118, 3.24, 12.169], [1.917, 6.092, 13.197], [3.229, 7.18, 5.492], [1.272, 0.677, 5.232], [8.1, 8.485, 11.234], [0.306, 2.537, 15.087], [6.207, 8.588, 9.329], [0.456, 5.567, 19.188], [8.496, 5.699, 19.716], [8.402, 2.232, 19.76], [9.549, 5.756, 23.426], [1.492, 5.761, 23.466], [7.06, 4.013, 21.658], [4.676, 7.764, 15.938], [0.344, 0.506, 23.046], [9.27, 9.034, 15.901], [9.586, 4.005, 21.469], [1.493, 9.255, 23.466], [3.178, 9.279, 19.848], [4.294, 5.767, 23.407], [9.71, 0.407, 19.392], [2.924, 9.26, 21.931], [9.744, 3.947, 19.403], [1.935, 9.3, 18.263], [5.728, 9.518, 19.452], [4.295, 2.267, 23.409], [4.358, 1.957, 15.495], [9.586, 7.507, 21.47], [4.335, 7.512, 21.449], [0.796, 0.548, 18.041], [1.548, 8.681, 14.327], [8.177, 5.763, 21.954], [1.631, 0.832, 11.69], [8.177, 2.263, 21.953], [0.344, 7.508, 23.048], [7.062, 7.515, 21.658], [5.585, 0.515, 23.041], [4.294, 9.264, 23.405], [9.446, 4.02, 15.604], [0.346, 4.007, 23.048], [1.806, 0.507, 21.648], [4.334, 4.01, 21.453], [5.803, 6.047, 19.391], [5.715, 5.728, 16.061], [3.268, 5.748, 19.774], [5.587, 4.014, 23.041], [1.758, 3.025, 17.487], [4.635, 5.142, 12.135], [6.734, 5.765, 23.47], [3.031, 2.212, 19.783], [1.809, 4.01, 21.651], [9.549, 9.263, 23.425], [7.644, 9.232, 16.984], [3.09, 0.64, 17.947], [1.496, 2.256, 23.465], [9.0, 7.524, 13.59], [5.587, 7.515, 23.038], [3.917, 4.361, 17.647], [8.514, 7.526, 17.842], [4.766, 7.79, 19.37], [7.091, 6.03, 17.726], [0.524, 9.168, 19.657], [2.926, 2.26, 21.934], [6.737, 2.266, 23.476], [7.058, 0.516, 21.659], [4.891, 4.203, 19.317], [6.734, 9.266, 23.471], [2.925, 5.762, 21.933], [4.545, 0.562, 19.382], [1.806, 7.51, 21.646], [8.176, 9.266, 21.952], [8.56, 9.22, 19.835], [8.659, 3.92, 13.735], [3.492, 7.847, 17.775], [4.333, 0.513, 21.452], [9.554, 2.257, 23.422], [9.585, 0.503, 21.466], [9.822, 7.47, 19.341], [7.302, 2.199, 17.827], [6.017, 7.831, 17.609], [8.328, 5.85, 15.762], [6.665, 4.124, 18.202], [7.612, 6.974, 14.542], [2.62, 4.579, 11.548], [1.609, 4.879, 9.731], [4.225, 9.687, 15.7], [6.703, 8.265, 15.315], [2.309, 8.351, 12.298], [4.204, 7.125, 13.971], [8.565, 3.773, 11.048], [6.652, 5.964, 13.473], [0.794, 7.696, 17.616], [5.853, 1.023, 12.553], [5.916, 4.032, 14.691], [9.121, 3.468, 17.541], [2.185, 5.588, 17.821], [2.245, 2.678, 15.409], [0.169, 7.557, 15.372], [0.534, 5.176, 15.917], [5.986, 0.429, 14.169], [0.249, 8.408, 11.806], [8.485, 0.475, 17.787]]}, "run_times": ["melt and quench of 2 cells with the learned potential PET-MAD, 64 runs (167 atoms): 2,063 to 5,557 s each on 4 vCPUs (AMD EPYC, Intel Xeon).", "r²SCAN relaxation, 128 runs (167 atoms): 404 to 10,695 s each on 16 vCPUs (AMD EPYC, Intel Xeon).", "HSE06 single point, 3 runs (167 atoms): 471 to 1,102 s each on 16 vCPUs (AMD EPYC, Intel Xeon)."]}